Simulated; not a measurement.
{"formula": "Rb4NaNp3S8", "space_group": "R-3m", "property": "Bader charges", "method": {"name": "r²SCAN+rVV10, with Bader's analysis of the density", "program": "our DFT code", "known_error": "In our tests on over 100 crystals, our DFT code's and VASP's mean charges of an element differed by 0.01 e in the median, and by about 0.3 e at most, in perchlorates, where our DFT code's match a calculation with all the electrons."}, "notes": ["A Bader charge is not an oxidation state: in a salt it's usually smaller, and in an alloy it also counts how the atoms share the space.", "Our own script averages the atoms' charges, and gives any maximum of the density on a bond between two like atoms of a non-metal or metalloid to those atoms.", "Electrons between the atoms, as in an electride, count as an atom's unless the density has a maximum there.", "The values leave out spin–orbit coupling.", "The remaining notes are on the crystal's structure and ground state.", "A partly filled 5f shell has several states in r²SCAN, and a calculation can end in one that is up to 0.1 eV per atom above the lowest, with another gap and another ranking of the magnetic orders.", "The ground state's moments on neptunium are the spins alone, without the orbital moments that spin–orbit coupling brings. The real moments on neptunium, and their order, may be quite different, or they may vanish.", "r²SCAN+rVV10 can give a metal moments that are too large, or that the real one lacks, and can choose the wrong order."], "caution": "The crystal's structure or ground state is in some doubt; see the notes after the results.", "values": {"mean_charges_e": {"Rb": 0.8, "Na": 0.86, "Np": 2.01, "S": -1.26}, "mean_basin_volumes_Å3": {"Rb": 27.7, "Na": 9.2, "Np": 20.1, "S": 33.1}}, "structure": {"cell": {"a": 8.241, "c": 22.694}, "sites": [["Rb", "3a", 0, 0, 0], ["Rb", "9e", 0.5, 0, 0], ["Na", "3b", 0, 0, 0.5], ["Np", "9d", 0.5, 0, 0.5], ["S", "6c", 0, 0, 0.2322], ["S", "18h", 0.1577, 0.8423, 0.1026]], "relaxed_in": "r²SCAN+rVV10", "starting_structure": "a calculated one from the Alexandria database"}, "ground_state": {"method": "r²SCAN+rVV10", "program": "our DFT code", "energy_above_hull_meV_per_atom": 14, "magnetic_order": "ferromagnetic", "kind_of_order_is_decided_in_this_method": false}, "notes_on_the_results": {"notes": ["The remaining notes are on the crystal's structure and ground state.", "The magnetic order is undecided, since no other order was obtained on this structure.", "A distortion to a lower symmetry shifts atoms by up to 0.04 Å, which is averaged out in the structure that is given.", "The ground state's Fermi level lies about 0.2 eV above a gap of about 0.3 eV, with 1 electron between them for every 16 atoms. r²SCAN puts the filled 5f levels of neptunium too high and the empty ones too low, which can close a gap, and then makes its magnetic order unreliable.", "Spin–orbit coupling takes the ground state's density of states at the Fermi level from 0.25 to 0.33 per eV per atom."]}, "run_times": {"this_property": ["Our DFT code, r²SCAN+rVV10 single point with Bader charges, with its SCF unconverged (16 atoms, 8×8×8 k-mesh, spin-polarised): 16 min on 16 vCPUs (Intel Xeon).", "Our DFT code, r²SCAN+rVV10 single point with Bader charges (16 atoms, 8×8×8 k-mesh, spin-polarised): 41 min on 32 vCPUs (Intel Xeon).", "Together these used 26 vCPU-hours."]}}